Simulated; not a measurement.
{"formula": "La2Rh4IrSb3", "space_group": "P-4m2", "property": "relaxed structure and formation energy", "method": {"name": "r²SCAN", "program": "dft", "known_error": "On compounds other than oxides and halides in our tests, it missed measured formation enthalpies by 0.06 eV per atom and volumes by 1.6% on average. Its competing phases and elements may have used any of our builds. Put on one zero, their energies agreed within 0.13 meV per atom in nine of ten, but about one magnetic run in fifty ended in another state."}, "notes": ["A learned potential took the relaxation's first steps, and DFT finished it. No distortion of lower symmetry was looked for, except any that an order of spins or orbitals brings, so the crystal may be unstable against one.", "The values with spin–orbit coupling rest on a further run, with no atom moved and the spins started along c. All the others leave it out.", "The hull is built from a list of measured and predicted phases of these elements, in the same method. Most of those were relaxed by a learned potential and then loosely by DFT, which in a few left the potential's cell as it was.", "In our tests the cohesive energies of 22 transition metals missed by 0.4 eV per atom on average, and a compound carries its elements' errors in proportion.", "The states at the Fermi level are averaged over about 0.1 eV.", "A label such as Rh1 counts that element's sites, in the structure's order.", "The formation energy is relative to double hcp La, fcc Rh, fcc Ir and rhombohedral Sb.", "Our list of phases has no other structure of this formula, so none was compared.", "The magnetic orders were compared without spin–orbit coupling, which is strong on Rh, and can change which is lowest."], "caution": "Some of these results are doubtful; see the notes after them.", "values": {"formation_energy_eV_per_atom": -0.775, "energy_above_hull_meV_per_atom": 71, "cohesive_energy_eV_per_atom": 5.21, "band_gap_eV": 0.0, "states_at_fermi_level_per_eV_per_atom": 0.82, "unenhanced_sommerfeld_coefficient_mJ_per_K2_per_mol_of_atoms": 1.93, "density_g_per_cm3": 9.84, "volume_Å3_per_atom": 21.03, "magnetic_order": "ferromagnetic", "kind_of_order_is_decided_in_this_method": false, "net_moment_μB_per_formula_unit": 0.71, "formation_energy_with_spin_orbit_eV_per_atom": -0.777, "band_gap_with_spin_orbit_eV": 0.0, "states_at_fermi_level_with_spin_orbit_per_eV_per_atom": 0.74, "dimensions_of_bonding": 3, "is_polar": false, "nearest_neighbours_Å": {"Rh–Ir": 2.57, "Rh–Sb": 2.57, "La–Sb": 3.41}, "neighbours": {"La": "6 Sb (4 at 3.41 and 2 at 3.42 Å), 2 Ir at 3.42 Å and 8 Rh (4 at 3.42 and 4 at 3.48 Å) [1 more Sb at 4.07 Å]", "Rh1 and Rh2": "4 Sb at 2.64 Å, 4 Rh at 3.16 Å and 4 La at 3.48 Å", "Rh3": "2 Ir at 2.57 Å, 3 Sb (2 at 2.57 and 1 at 2.59 Å) and 4 La at 3.42 Å", "Ir": "4 Rh at 2.57 Å, 4 Sb at 3.16 Å and 4 La at 3.42 Å", "Sb1": "4 Rh at 2.57 Å, 4 Ir at 3.16 Å and 4 La at 3.42 Å", "Sb2": "5 Rh (1 at 2.59 and 4 at 2.64 Å) and 4 La at 3.41 Å [1 more La at 4.07 Å]"}, "lowest_mixture_of_other_formulas": [{"formula": "LaRh3Sb2", "space_group": "C2/m", "share_of_atoms": 0.6, "formation_energy_eV_per_atom": -0.821, "structure_is_from": "Alexandria"}, {"formula": "LaRh2Sb2", "space_group": "P4/nmm", "share_of_atoms": 0.25, "formation_energy_eV_per_atom": -0.944, "structure_is_by_analogy": true}, {"formula": "LaIr2", "space_group": "Fd-3m", "share_of_atoms": 0.15, "formation_energy_eV_per_atom": -0.781, "structure_is_from": "the Materials Project"}], "energy_above_that_mixture_meV_per_atom": 71}, "structure": {"cell": {"a": 4.473, "c": 10.514}, "sites": [["La", "2g", 0, 0.5, 0.2542], ["Rh", "1a", 0, 0, 0], ["Rh", "1b", 0.5, 0.5, 0], ["Rh", "2g", 0, 0.5, 0.6212], ["Ir", "1c", 0.5, 0.5, 0.5], ["Sb", "1d", 0, 0, 0.5], ["Sb", "2g", 0, 0.5, 0.8674]], "relaxed_in": "r²SCAN", "before_relaxation": {"source": "a calculated one from the Alexandria database", "space_group": "P-4m2", "cell": {"a": 4.442, "c": 10.772}, "sites": [["La", "2g", 0, 0.5, 0.2578], ["Rh", "1a", 0, 0, 0], ["Rh", "1b", 0.5, 0.5, 0], ["Rh", "2g", 0, 0.5, 0.6274], ["Ir", "1c", 0.5, 0.5, 0.5], ["Sb", "1d", 0, 0, 0.5], ["Sb", "2g", 0, 0.5, 0.8669]]}}, "notes_on_the_results": {"notes": ["The magnetic order is undecided, since the lowest states are too close to rank with confidence. DFT often gives a metal weak moments that the real one lacks, so this one's may not be real."]}, "run_times": {"relaxation_and_ground_state": ["The learned potential PET-MAD, first guess at the structure, which DFT may not use (10 atoms): 7 s on 4 vCPUs (AMD EPYC).", "r²SCAN single point, 6 runs: from 10 s (10 atoms, 144 k-points, light settings) to 67 s (20 atoms, 72 k-points, spin-polarised, light settings) on 4 vCPUs (Intel Xeon), summing to 3.6 min.", "r²SCAN single point, 10 runs (spin-polarised): from 25 s (10 atoms, 432 k-points) to 2.5 min (40 atoms, 49 k-points, light settings) on 16 vCPUs, summing to 9.9 min.", "r²SCAN relaxation, 2 runs (10 atoms, 196 k-points, spin-polarised, 8 steps): 44 to 69 s each on 16 vCPUs (Intel Xeon).", "r²SCAN single point (10 atoms, 144 k-points, spin-polarised, light settings): 2.1 min on 4 vCPUs (Intel Xeon).", "r²SCAN single point, 2 runs (20 atoms, 72 k-points, spin-polarised, light settings): 71 to 87 s each on 16 vCPUs (Intel Xeon).", "r²SCAN single point with band energies (10 atoms, 512 k-points, bands at 121 k-points, spin-polarised): 25 s on 16 vCPUs (AMD EPYC).", "r²SCAN single point with density of states (10 atoms, 147 k-points, 1,176-point k-mesh for the density of states, spin-polarised): 30 s on 16 vCPUs (Intel Xeon).", "r²SCAN+SOC single point with density of states (10 atoms, 147 k-points, 1,176-point k-mesh for the density of states): 63 s on 16 vCPUs (Intel Xeon).", "Together these used 4.8 vCPU-hours."]}}